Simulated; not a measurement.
{"formula": "ZnPuCl6", "space_group": "P-31m", "property": "orbital make-up of the electronic states", "method": {"name": "r²SCAN+rVV10, with Löwdin's projections of the states", "program": "our DFT code", "known_error": "In our tests on 61 crystals, our DFT code and VASP agreed within 0.05 eV on a centre and 1 point on a share nine times in ten, but another choice of orbitals often changes a share by 10 to 60% of itself, and typically moves a centre by 0.1 eV, or by 0.3 for an early metal's d and 0.7 for a metal's p."}, "notes": ["Our DFT code projects the states on free atoms' orbitals, made orthogonal by Löwdin's method, and our own script averages over energy, so counts and shares are approximate.", "A shell's centre is the mean energy of the middle 80% of its filled states, over all its element's atoms, and its marks are the means around their 10% and 90% points. Its count includes its share of the bonds, so a formally empty shell has one too.", "In our tests against measurement (in arXiv:1505.05245 and arXiv:2007.11150), r²SCAN put the d states of Zn and Cd 1.6 to 3.2 eV too high.", "In reality the 5f states of Pu are much changed by spin–orbit coupling and by correlation, which are left out, so their figures are only a rough guide.", "The shares of the highest filled and the lowest empty state are means over any states that are degenerate with them. Those within 0.3 eV can differ, since a flatter band nearby can outweigh that state.", "The rest of the states lies in shells that aren't named, such as most elements' outer s, or in no orbital, as between the atoms. Most metals' empty p shells aren't projected on, so their neighbours' counts and shares take in part of that weight.", "The d shell of Pu is wide enough to take in part of the neighbours' states, so its weight in the filled states can be too high.", "The remaining notes are on the crystal's structure and ground state.", "A partly filled 5f shell has several states in r²SCAN, and a calculation can end in one that is up to 0.1 eV per atom above the lowest, with another gap and another ranking of the magnetic orders.", "r²SCAN puts the filled 5f levels of plutonium too high and the empty ones too low, so the real gap may be much wider than r²SCAN's, as it was by 1.5 to 2 eV in our tests of three dioxides.", "r²SCAN+rVV10 can choose the wrong magnetic order, or give one to a crystal that really has none."], "caution": "The crystal's structure or ground state is in some doubt; see the notes after the results.", "values": {"filled_shells": {"Zn 3d": {"electrons_per_atom": 10.0, "centre_eV": -5.46, "lower_mark_eV": -5.6, "upper_mark_eV": -4.6}, "Pu 6d": {"electrons_per_atom": 2.2, "centre_eV": null, "lower_mark_eV": null, "upper_mark_eV": -1.7}, "Pu 5f": {"electrons_per_atom": 4.9, "centre_eV": -1.14, "lower_mark_eV": -2.1, "upper_mark_eV": -0.2}, "Cl 3p": {"electrons_per_atom": 5.3, "centre_eV": -1.83, "lower_mark_eV": -3.4, "upper_mark_eV": -0.6}}, "shares_within_0.3_eV_of_the_valence_band_top_percent": {"Cl 3p": 50, "Pu 5f": 48, "Zn 3d": 1, "the rest": 2}, "shares_within_0.3_eV_of_the_conduction_band_bottom_percent": {"Pu 5f": 94, "Cl 3p": 5, "the rest": 1}, "shares_of_the_highest_filled_state_percent": {"Pu 5f": 53, "Cl 3p": 46, "the rest": 1}, "shares_of_the_lowest_empty_state_percent": {"Pu 5f": 96, "Cl 3p": 3, "the rest": 1}, "other_spins_edge_below_the_valence_band_top_eV": 0.39, "other_spins_edge_above_the_conduction_band_bottom_eV": 0.98, "top_and_bottom_have_opposite_spins": false}, "structure": {"cell": {"a": 6.216, "c": 6.454}, "sites": [["Zn", "1a", 0, 0, 0], ["Pu", "1b", 0, 0, 0.5], ["Cl", "6k", 0.3144, 0, 0.2327]], "relaxed_in": "r²SCAN+rVV10", "starting_structure": "a calculated one from the Alexandria database"}, "ground_state": {"method": "r²SCAN+rVV10", "program": "our DFT code", "energy_above_hull_meV_per_atom": 79, "magnetic_order": "ferromagnetic", "kind_of_order_is_decided_in_this_method": false}, "notes_on_the_results": {"notes": ["Part of Pu 6d lies far down, among the s bands, which pull its lower mark down to −14.2 eV, and can pull its centre too, which comes out at −5.65 eV, so neither is given as a value.", "Energies are from the valence-band top, and states are counted down to −12 eV, or −17 for Zn 3d, Pu 6d and Cl 3p. A shell may have gaps between its marks, so its centre is a mean and needn't be a level. Weight in a distant band can pull a mark far out, and the centre too.", "The remaining notes are on the crystal's structure and ground state.", "The crystal's relaxation began in space group C2/m with 8 atoms in the primitive cell, and ended within 0.03 Å of the higher symmetry of space group P-31m.", "The ground state's moments on plutonium are the spins alone, without the orbital moments that spin–orbit coupling brings. The real moments on plutonium, and their order, may be quite different, or they may vanish.", "The magnetic order is undecided, since the lowest states are too close to rank with confidence."]}, "run_times": {"this_property": ["Our DFT code, r²SCAN+rVV10 single point with density of states (8 atoms, 100 k-points, 1,089-point k-mesh for the density of states, spin-polarised): 62 s on 16 vCPUs (Intel Xeon)."]}}